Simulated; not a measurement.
{"formula": "Ca2Sn", "space_group": "Fm-3m", "property": "dielectric response", "method": {"name": "r²SCAN perturbation theory, at 0 K", "program": "dft", "known_error": "In our tests against measurements, in r²SCAN, electronic permittivities of main-group and closed-shell compounds were typically 4% too high (65 crystals), and static ones under 20 were 4% off (85, mostly measured at room temperature)."}, "notes": ["In our tests on crystals that have gaps under 1.5 eV and no Pb or Bi, the electronic permittivity was up to 40% off.", "The indices and the reflectance, at normal incidence, hold well below the gap and above the vibrations, and the polarisability is by Clausius and Mossotti's relation.", "The listed frequencies are harmonic, at Γ and transverse, with each degenerate set given once. Stability away from Γ wasn't calculated.", "The values leave out spin–orbit coupling.", "The remaining notes are on the crystal's structure and ground state.", "With spin–orbit coupling a gap in r²SCAN is usually too narrow, so it needn't be nearer the real one than the gap without."], "caution": "Some of these results are doubtful; see the notes after them.", "values": {"static_permittivity": 14.9, "electronic_permittivity": 9.84, "ionic_permittivity": 5.06, "refractive_index": 3.14, "principal_refractive_indices": [3.137, 3.137, 3.137], "birefringence": 0.0, "reflectance_below_the_gap": 0.267, "electronic_polarisability_Å3_per_formula_unit": 19.1, "static_permittivity_tensor": [[14.9, 0, 0], [0, 14.9, 0], [0, 0, 14.9]], "electronic_permittivity_tensor": [[9.84, 0, 0], [0, 9.84, 0], [0, 0, 9.84]], "born_charges_e": [{"site": "Ca", "mean": 1.7}, {"site": "Sn", "mean": -3.41}], "infrared_active_frequencies_cm-1": [148], "permittivity_that_each_adds": [5.06], "other_optical_frequencies_cm-1": [177], "highest_polar_longitudinal_frequency_cm-1": 182}, "structure": {"cell": {"a": 7.544}, "sites": [["Ca", "8c", 0.25, 0.25, 0.25], ["Sn", "4a", 0, 0, 0]], "relaxed_in": "r²SCAN", "starting_structure": "a calculated one from the Alexandria database"}, "ground_state": {"method": "r²SCAN", "program": "dft", "energy_above_hull_meV_per_atom": 12, "magnetic_order": "none"}, "notes_on_the_results": {"notes": ["The k-mesh may be coarse for the vibrations. It wasn't refined further, since a small error in their forces would change the static permittivity by under 4%.", "The least direct gap is only 0.98 eV in r²SCAN, whose gaps are usually too narrow, so the electronic permittivity and the figures that grow with it may be too large. In our tests r²SCAN's ε∞ was 7% above measurement in GaAs, but 29% in Cu₂O, whose band edge has d states.", "The ions' part of the static permittivity comes from the vibration at 148 cm⁻¹, whose kinetic energy is 60% Ca and 40% Sn.", "The lowest optical vibration's kinetic energy is 60% Ca and 40% Sn, and the highest one's 100% Ca.", "The structure's symmetry forbids piezoelectricity.", "The remaining notes are on the crystal's structure and ground state.", "The crystal lies 12 meV per atom above another structure of this formula, one from the Materials Project in space group Pnma.", "At its size, the gap in r²SCAN is typically 20 to 40% too narrow, by our tests, and can be under half the real one."]}, "run_times": {"this_property": ["r²SCAN DFPT Γ-point phonons, permittivity and Born charges with their ground state (3 atoms, 6×6×6 k-mesh, further k-points of its own for the field's response): 33 s on 4 vCPUs (Intel Xeon)."]}}